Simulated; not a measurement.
{"material": "Hf(0001) on HfO₂(001) (baddeleyite structure)", "family": "metal films on oxides and halides", "design": {"metal": "Hf(0001)", "substrate": "HfO2(001)"}, "interface": "Hf(0001) on HfO₂(001) (baddeleyite structure)", "metal_structure": "hcp", "model": "A clean film on a clean face, at 0 K. It is strained to a common cell with at least six of its atoms to a layer, and never to a smaller one or a multiple of that, even where the two lattices match, so it usually meets the face at many different sites. The work of adhesion is the work to part them, or twice the metal's surface energy if that is less. The contact angle follows from it by the Young–Dupré equation.", "method": "r²SCAN+rVV10 with PAW at 450 eV, in the DFT code. The learned potential PET-MAD searched for the face's reconstruction and the film's placing, and DFT relaxed the lowest that it found, with the ceramic's lower half held and the film's outer layers rigid. There is no dipole correction. Each material's crystal and surface energy, and an insulator's band edges, were calculated once beforehand, and aren't among this design's timed runs.", "check_against_measurements": {"summary": "The work of adhesion was compared with published wetting, mostly read at second hand (Harding 1970, Ogino 1973, Li 1992, Gladkikh 2015, and others). Nearly all is of liquid drops, whose works were divided by 0.78, the median ratio of the liquids' measured tensions to the calculated surface energies. On 46 pairs, changes were 0.73 J/m² off, against 0.84 for predicting none, but changes of substrate alone were no better than predicting none, and Fe, Co and Ni on silica came out about 1 J/m² too low. So the least change is supported only for a change of metal. A single contact angle, fitted to all pairs, does better, at 0.60. Pairs that reacted in the laboratory were left out, though some are allowed here, such as Ti on MgO. The angle was not scored, and the height and the barrier are unchecked. Three pairs that were found later, on Y₂O₃ and BaTiO₃, were missed by 0.4 to 0.6 J/m², and leave those figures nearly as they are. Only 16 of the listed crystals were compared, so the rest are unchecked, as are films of Sb, Bi and compounds.", "properties": {"work of adhesion": {"bar": "missed, with an error in a change of 0.73 J/m² where at most 0.45 was allowed, and 73% of signs right where 80% were needed", "least_change_taken_as_resolved": "0.8 J/m²"}}, "failed": {"a work of adhesion's change between two substrates": "an error in a change of 0.68 J/m², against a bar of 0.45 and 0.60 for predicting no change"}}, "work_of_adhesion_J_per_m2": 2.66, "work_to_part_J_per_m2": 2.66, "work_to_part_before_sides_relax_J_per_m2": 5.94, "work_to_part_by_PET_MAD_J_per_m2": 2.17, "given_back_as_sides_relax_J_per_m2": {"film": 0.19, "ceramic": 3.09}, "contact_angle_degrees": 77, "metal_surface_energy_J_per_m2": 2.17, "ceramic_surface_energy_mean_of_both_faces_J_per_m2": 2.01, "first_layer_above_highest_ceramic_atom_angstrom": 1.01, "first_layer_to_nearest_ceramic_atom": {"Hf–O": {"least_angstrom": 2.13, "mean_angstrom": 2.19, "film_atoms": 6, "film_atoms_near_the_least": 6, "near_means_within_angstrom": 0.35}, "Hf–Hf": {"least_angstrom": 2.99, "mean_angstrom": 3.18, "film_atoms": 6, "film_atoms_near_the_least": 5, "near_means_within_angstrom": 0.35}}, "in_the_top_angstrom_of_a_cell_of_the_bare_face": "2 O and 1 Hf", "area_angstrom2": 52.8, "film_principal_strains": [0.0656, -0.0606], "angle_as_laid_between_film_shortest_in_plane_bond_and_face_shortest_repeat_degrees": 0.0, "k_mesh": [5, 3, 1], "electron_barrier_with_HSE06_edges_eV": 1.15, "ceramic_HSE06_gap_on_its_mesh_eV": 5.71, "barrier_range_over_the_middle_atoms_eV": 0.92, "barrier_definition": "The bulk's HSE06 conduction edge, lined up on the electrostatic potential at the slab's middle atoms, less the slab's r²SCAN+rVV10 Fermi level. The range is the span of those atoms' line-ups. That span is between single sites of a thin, relaxed slab, and isn't the mean's error. In 173 test designs the innermost atoms alone moved the mean by at most about 0.25 eV.", "bulk_HSE06_and_r2SCAN_edges_seconds_on_16_CPUs": 60, "crystals": ["HfO₂ is indexed in P21/c, with a = 5.092 Å, b = 5.184 Å, c = 5.259 Å, β = 99.3°, as DFT relaxed it."], "structure_relaxed_by_PET_MAD": {"cell_angstrom": [[0.0, 5.184, 0.0], [-10.185, 0.0, 0.0], [0.0, 0.0, 30.163]], "elements": ["O", "O", "O", "O", "Hf", "Hf", "Hf", "Hf", "O", "O", "O", "O", "O", "O", "O", "O", "Hf", "Hf", "Hf", "Hf", "O", "O", "O", "O", "O", "O", "O", "O", "Hf", "Hf", "Hf", "Hf", "O", "O", "O", "O", "O", "O", "O", "O", "Hf", "Hf", "Hf", "Hf", "O", "O", "O", "O", "Hf", "Hf", "Hf", "Hf", "Hf", "Hf", "Hf", "Hf", "Hf", "Hf", "Hf", "Hf", "Hf", "Hf", "Hf", "Hf", "Hf", "Hf", "Hf", "Hf", "Hf", "Hf", "Hf", "Hf"], "positions_angstrom": [[-3.605, 1.514, 5.5], [-8.697, 1.514, 5.5], [-1.298, 4.166, 5.854], [-6.39, 4.166, 5.854], [-4.824, 0.239, 6.414], [-9.917, 0.239, 6.414], [-2.47, 2.762, 6.657], [-7.562, 2.762, 6.657], [-0.964, 1.546, 7.155], [-6.056, 1.546, 7.155], [-4.054, 3.871, 7.583], [-9.146, 3.871, 7.583], [-3.684, 1.202, 8.057], [-8.776, 1.202, 8.057], [-1.736, 3.508, 8.587], [-6.828, 3.508, 8.587], [-0.063, 2.372, 8.974], [-5.155, 2.372, 8.974], [-2.92, 4.947, 9.362], [-8.012, 4.947, 9.362], [-1.264, 0.927, 9.732], [-6.357, 0.927, 9.732], [-4.505, 3.844, 10.377], [-9.597, 3.844, 10.377], [-4.014, 1.31, 10.671], [-9.118, 1.313, 10.675], [-2.124, 4.2, 11.225], [-7.222, 4.188, 11.221], [-0.524, 0.246, 11.593], [-5.588, 0.185, 11.561], [-3.365, 2.805, 12.002], [-8.442, 2.784, 11.993], [-1.771, 1.561, 12.564], [-6.849, 1.53, 12.466], [-4.964, 3.863, 12.97], [-9.997, 3.929, 12.987], [-4.453, 1.273, 13.272], [-9.562, 1.327, 13.291], [-2.54, 3.646, 13.796], [-7.583, 3.544, 13.863], [-0.858, 2.606, 14.23], [-6.023, 2.295, 14.248], [-3.888, 4.963, 14.531], [-8.791, 5.012, 14.485], [-2.77, 0.832, 15.899], [-7.315, 0.982, 15.238], [-11.626, 3.319, 16.097], [-4.669, 3.37, 15.699], [-9.924, 4.221, 17.148], [-8.198, 7.032, 16.982], [-13.113, 4.233, 17.321], [-11.427, 6.754, 17.291], [-16.434, 4.569, 16.82], [-14.698, 6.898, 17.13], [-11.417, 4.918, 19.689], [-9.667, 7.547, 19.626], [-14.946, 4.975, 19.555], [-13.18, 7.512, 19.637], [-7.986, 5.014, 19.448], [-16.584, 7.631, 19.406], [-9.752, 4.275, 22.15], [-8.055, 6.867, 22.15], [-13.147, 4.275, 22.15], [-11.45, 6.867, 22.15], [-16.542, 4.275, 22.15], [-14.845, 6.867, 22.15], [-11.45, 5.139, 24.663], [-9.752, 7.73, 24.663], [-14.845, 5.139, 24.663], [-13.147, 7.73, 24.663], [-8.055, 5.139, 24.663], [-16.542, 7.73, 24.663]]}, "structure_relaxed_by_DFT": {"cell_angstrom": [[0.0, 5.184, 0.0], [-10.185, 0.0, 0.0], [0.0, 0.0, 30.163]], "elements": ["O", "O", "O", "O", "Hf", "Hf", "Hf", "Hf", "O", "O", "O", "O", "O", "O", "O", "O", "Hf", "Hf", "Hf", "Hf", "O", "O", "O", "O", "O", "O", "O", "O", "Hf", "Hf", "Hf", "Hf", "O", "O", "O", "O", "O", "O", "O", "O", "Hf", "Hf", "Hf", "Hf", "O", "O", "O", "O", "Hf", "Hf", "Hf", "Hf", "Hf", "Hf", "Hf", "Hf", "Hf", "Hf", "Hf", "Hf", "Hf", "Hf", "Hf", "Hf", "Hf", "Hf", "Hf", "Hf", "Hf", "Hf", "Hf", "Hf"], "positions_angstrom": [[-3.605, 1.514, 5.5], [-8.697, 1.514, 5.5], [-1.298, 4.166, 5.854], [-6.39, 4.166, 5.854], [-4.824, 0.239, 6.414], [-9.917, 0.239, 6.414], [-2.47, 2.762, 6.657], [-7.562, 2.762, 6.657], [-0.964, 1.546, 7.155], [-6.056, 1.546, 7.155], [-4.054, 3.871, 7.583], [-9.146, 3.871, 7.583], [-3.684, 1.202, 8.057], [-8.776, 1.202, 8.057], [-1.736, 3.508, 8.587], [-6.828, 3.508, 8.587], [-0.063, 2.372, 8.974], [-5.155, 2.372, 8.974], [-2.92, 4.947, 9.362], [-8.012, 4.947, 9.362], [-1.264, 0.927, 9.732], [-6.357, 0.927, 9.732], [-4.505, 3.844, 10.377], [-9.597, 3.844, 10.377], [-4.024, 1.32, 10.655], [-9.122, 1.313, 10.643], [-2.132, 4.21, 11.199], [-7.222, 4.199, 11.19], [-0.523, 0.254, 11.612], [-5.596, 0.204, 11.589], [-3.356, 2.814, 12.03], [-8.418, 2.775, 12.004], [-1.776, 1.566, 12.541], [-6.835, 1.54, 12.453], [-4.945, 3.911, 12.959], [-9.993, 3.937, 12.94], [-4.454, 1.315, 13.278], [-9.567, 1.334, 13.248], [-2.492, 3.686, 13.769], [-7.552, 3.581, 13.788], [-0.821, 2.633, 14.254], [-6.008, 2.341, 14.325], [-3.86, 4.997, 14.513], [-8.78, 4.991, 14.445], [-2.764, 0.82, 15.883], [-7.356, 1.019, 15.132], [-11.648, 3.348, 16.094], [-4.584, 3.401, 15.664], [-9.936, 4.228, 17.093], [-8.196, 7.009, 16.924], [-13.136, 4.241, 17.321], [-11.452, 6.778, 17.279], [-16.416, 4.541, 16.86], [-14.712, 6.893, 17.12], [-11.377, 4.877, 19.642], [-9.655, 7.553, 19.564], [-14.992, 4.938, 19.524], [-13.178, 7.455, 19.606], [-8.033, 4.991, 19.404], [-16.641, 7.588, 19.406], [-9.774, 4.298, 22.103], [-8.077, 6.889, 22.103], [-13.169, 4.298, 22.103], [-11.471, 6.889, 22.103], [-16.564, 4.298, 22.103], [-14.866, 6.889, 22.103], [-11.471, 5.161, 24.617], [-9.774, 7.753, 24.617], [-14.866, 5.161, 24.617], [-13.169, 7.753, 24.617], [-8.077, 5.161, 24.617], [-16.564, 7.753, 24.617]]}, "notes_on_the_results": {"warnings": ["The ceramic's top, from which the height is taken, is at its highest O, and 0.61 Å above the bare face's. Of the atoms in its outer 1 Å, 3 of 4 O have risen by 0.18 to 0.74 Å and 1 of 2 Hf has sunk by 0.13 Å. The rest have kept their heights within 0.1 Å."]}, "run_times": ["search of a film's placings with PET-MAD (72 atoms): 94 s on 16 vCPUs (AMD EPYC).", "r²SCAN+rVV10 relaxation of a slab, 5 runs (24 to 72 atoms): 46 to 1,092 s each on 16 vCPUs (AMD EPYC, Intel Xeon).", "r²SCAN+rVV10 levels of a slab (72 atoms): 158 s on 16 vCPUs (Intel Xeon)."]}